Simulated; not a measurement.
{"formula": "Sn2GeF8", "space_group": "C2/m", "property": "Seebeck coefficient against doping and temperature", "of": {"carriers": "electrons"}, "method": {"name": "Boltzmann equation at a constant relaxation time, on HSE06's bands with spin–orbit coupling, as our own script fitted them to its levels and r²SCAN's", "program": "The DFT code and BoltzTraP2 26.3.1", "known_error": "In our only tests with gaps over 1 eV in r²SCAN, on three oxides and TiCoSb, whose gaps reach 2.2 eV, it fell short of all 14 measured coefficients, typically by a third."}, "notes": ["BoltzTraP2 interpolated the bands from 481 k-points that symmetry leaves distinct, and misses further points near the edges by about 1 meV.", "Each mass is that of one parabolic band with as many electrons and the same conductivity or Seebeck coefficient.", "The values without an axis are for grains of all orientations side by side. In so low a symmetry the axes are the conductivity's principal ones, which are found anew at each doping and temperature.", "While one sign of carrier conducts, the coefficient depends on how the relaxation time changes with energy, and not on its length. The second set of values has scattering in proportion to the density of states, which in doped crystals missed measurements by more, nearly always falling short, and sometimes had the wrong sign.", "The highest power factor is sought among the dopings of 10¹⁷ to 10²¹ per cm³ that give the coefficient the carriers' own sign, and leave the Fermi level within 0.5 eV of the gap.", "Doping only moves the Fermi level in the static crystal's bands, which is crude at 10²¹ per cm³. Phonon drag and polarons are left out, and whether the crystal can be so doped or so heated isn't calculated.", "The remaining notes are on the crystal's structure and ground state.", "The gap of a halide in r²SCAN+rVV10 is typically 25 to 35% too narrow, by our tests."], "values": {"net_doping_per_cm3": [1e+18, 1e+19, 1e+20, 1e+21], "seebeck_coefficient_microvolt_per_K": {"300 K": [-623, -427, -240, -88], "600 K": [-720, -522, -326, -141], "900 K": [-760, -562, -364, -170]}, "seebeck_coefficient_with_scattering_by_density_of_states_microvolt_per_K": {"300 K": [-519, -324, -154, -59], "600 K": [-652, -454, -264, -112], "900 K": [-720, -522, -327, -153]}, "seebeck_coefficient_by_axis_microvolt_per_K": {"best conducting": {"300 K": [-615, -418, -234, -91], "600 K": [-719, -521, -325, -142], "900 K": [-762, -563, -366, -172]}, "second": {"300 K": [-639, -442, -252, -87], "600 K": [-723, -525, -328, -138], "900 K": [-758, -560, -362, -165]}, "third": {"300 K": [-614, -417, -230, -82], "600 K": [-715, -517, -321, -144], "900 K": [-763, -565, -368, -177]}}, "conductivity_over_relaxation_time_1e18_per_ohm_m_s": {"300 K": [0.034, 0.34, 3.4, 30], "600 K": [0.03, 0.3, 3.0, 27], "900 K": [0.027, 0.27, 2.7, 25]}, "conductivity_over_relaxation_time_by_axis_1e18_per_ohm_m_s": {"best conducting": {"300 K": [0.053, 0.53, 5.1, 43], "600 K": [0.045, 0.45, 4.4, 40], "900 K": [0.04, 0.4, 4.0, 37]}, "second": {"300 K": [0.038, 0.38, 3.8, 36], "600 K": [0.035, 0.35, 3.5, 33], "900 K": [0.032, 0.32, 3.1, 29]}, "third": {"300 K": [0.013, 0.13, 1.2, 9.5], "600 K": [0.01, 0.1, 1.0, 9.0], "900 K": [0.0092, 0.092, 0.91, 8.5]}}, "fermi_level_above_the_conduction_band_bottom_eV": {"300 K": [-0.11, -0.05, 0.02, 0.12], "600 K": [-0.29, -0.17, -0.05, 0.1], "900 K": [-0.5, -0.32, -0.14, 0.07]}, "conductivity_mass_in_electron_masses": {"300 K": [0.82, 0.82, 0.84, 0.95], "600 K": [0.93, 0.93, 0.94, 1.0], "900 K": [1.0, 1.0, 1.1, 1.1]}, "seebeck_mass_in_electron_masses": {"300 K": [2.7, 2.8, 2.9, 3.1], "600 K": [2.9, 2.9, 2.9, 2.8], "900 K": [2.6, 2.6, 2.6, 2.4]}, "highest_power_factor_over_relaxation_time_1e10_W_per_m_K2_s": {"300 K": 26, "600 K": 56, "900 K": 72}, "doping_at_that_power_factor_per_cm3": {"300 K": 5e+20, "600 K": 7e+20, "900 K": 9e+20}, "seebeck_coefficient_at_that_power_factor_microvolt_per_K": {"300 K": -134, "600 K": -164, "900 K": -179}, "gap_of_these_bands_eV": 4.9}, "structure": {"cell": {"a": 9.406, "b": 7.13, "c": 5.32, "beta": 105.67}, "sites": [["Sn", "4i", 0.355, 0, 0.7097], ["Ge", "2a", 0, 0, 0], ["F", "4i", 0.1148, 0, 0.7795], ["F", "4i", 0.3999, 0, 0.1167], ["F", "8j", 0.1152, 0.1785, 0.1966]], "relaxed_in": "r²SCAN+rVV10", "starting_structure": "a calculated one from the Alexandria database"}, "ground_state": {"method": "r²SCAN+rVV10", "program": "dft", "energy_above_hull_meV_per_atom": 24, "magnetic_order": "none"}, "notes_on_the_results": {"notes": ["The bands are r²SCAN's, corrected by a fit to HSE06's own levels at 43 k-points. Near the edges the fit misses a point that is left out of it by about 1 meV, on average.", "The bands have a gap of 4.90 eV, against a gap of 4.16 eV in r²SCAN with spin–orbit coupling.", "Within 0.3 eV of their bottom, the conduction bands have minima at a point near k = (0, 0.58, 0) (2 valleys) and at a point near k = (0.36, 0.39, 0.4) (4 valleys, 0.03 eV higher). Here k is in the reciprocal axes of the conventional cell. Valleys with a barrier of under 15 meV between them count as one."]}, "run_times": {"this_property": ["r²SCAN single point, 2 runs (11 atoms): 7 s (60 k-points) and 10 s (245 k-points) on 4 vCPUs (AMD EPYC).", "r²SCAN single point with band energies (11 atoms, 60 k-points, bands at 119 k-points): 7 s on 16 vCPUs (AMD EPYC).", "r²SCAN single point with band energies, 2 runs (11 atoms, 60 k-points): 11 s (bands at 68 k-points) and 11 s (bands at 53 k-points) on 4 vCPUs (AMD EPYC).", "r²SCAN+SOC single point with band energies, 7 runs (11 atoms, 60 k-points): from 8 s (bands at 12 k-points) to 30 s (bands at 150 k-points) on 16 vCPUs (AMD EPYC), summing to 2.1 min.", "Gaussian-process model of a hybrid's correction to the bands, 3 runs: 1 s each on 4 vCPUs (Intel Xeon), summing to 3 s.", "HSE06+SOC single point with band energies, 2 runs (11 atoms, 30 k-points, light settings): 75 s (bands at 13 k-points) and 76 s (bands at 18 k-points) on 16 vCPUs (AMD EPYC).", "BoltzTraP2, band interpolation and Boltzmann transport (11 atoms, 5 bands, 481 irreducible k-points): 6 s on 4 vCPUs (Intel Xeon).", "BoltzTraP2, band interpolation and search for valleys (11 atoms, 5 bands, 481 irreducible k-points): 4 s on 4 vCPUs (Intel Xeon).", "Together these used 80 vCPU-minutes."]}}